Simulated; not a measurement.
{"formula": "BaCa3Si10O6N12", "space_group": "P1", "property": "refractive index and optical absorption", "method": {"name": "r²SCAN by independent particles, moved to HSE06's gap, without excitons, local fields, phonons or spin–orbit coupling", "program": "dft", "known_error": "In our tests on 54 crystals with direct gaps over 1.2 eV, it missed the refractive index measured below the gap by 3% on average, while Abbe numbers were about a quarter too high, and absorption near the edge was often only half the measured."}, "notes": ["The remaining notes are on the crystal's structure and ground state.", "The gap in r²SCAN is typically 20 to 30% too narrow, by our tests."], "structure": {"cell": {"a": 4.841, "b": 7.093, "c": 12.474, "alpha": 73.11, "beta": 84.8, "gamma": 70.55}, "sites": [["Ba", "1a", 0.0068, 0.0006, 0.0006], ["Ca", "1a", 0.242, 0.5839, 0.5282], ["Ca", "1a", 0.5961, 0.9045, 0.5269], ["Ca", "1a", 0.9112, 0.2688, 0.4844], ["Si", "1a", 0.092, 0.6381, 0.2512], ["Si", "1a", 0.0998, 0.9005, 0.7291], ["Si", "1a", 0.2813, 0.316, 0.1203], ["Si", "1a", 0.2917, 0.4474, 0.8629], ["Si", "1a", 0.4733, 0.8647, 0.2696], ["Si", "1a", 0.4804, 0.151, 0.7097], ["Si", "1a", 0.6568, 0.5675, 0.1193], ["Si", "1a", 0.6676, 0.6975, 0.8622], ["Si", "1a", 0.8533, 0.1107, 0.2515], ["Si", "1a", 0.8602, 0.3809, 0.7306], ["O", "1a", 0.091, 0.8928, 0.5996], ["O", "1a", 0.0913, 0.5083, 0.3804], ["O", "1a", 0.4345, 0.7938, 0.4035], ["O", "1a", 0.4343, 0.2217, 0.5737], ["O", "1a", 0.775, 0.1112, 0.3797], ["O", "1a", 0.7777, 0.5247, 0.6017], ["N", "1a", 0.0171, 0.532, 0.1528], ["N", "1a", 0.0267, 0.6979, 0.8271], ["N", "1a", 0.2104, 0.1022, 0.2149], ["N", "1a", 0.2241, 0.3403, 0.7592], ["N", "1a", 0.2614, 0.2997, 0.9897], ["N", "1a", 0.419, 0.6869, 0.2119], ["N", "1a", 0.4397, 0.9093, 0.7579], ["N", "1a", 0.5575, 0.7187, 0.9885], ["N", "1a", 0.6349, 0.481, 0.8286], ["N", "1a", 0.6251, 0.3173, 0.1519], ["N", "1a", 0.8176, 0.8844, 0.2308], ["N", "1a", 0.8315, 0.1348, 0.7405]], "relaxed_in": "r²SCAN", "starting_structure": "a calculated one from the Materials Project"}, "values": {"refractive_index_at_long_wavelengths": 1.87, "electronic_permittivity": 3.49, "refractive_index_at_589_nm": 1.89, "refractive_index_at_589_nm_by_polarisation": {"at 55° from a": 1.88, "at 30° from c": 1.89, "at 37° from a": 1.91}, "birefringence_at_long_wavelengths": 0.028, "birefringence_at_589_nm": 0.029, "abbe_number": 51, "onset_of_direct_absorption_at_1_per_μm_eV": 6.16, "onset_above_band_gap_eV": 1.52, "onset_of_direct_absorption_at_10_per_μm_eV": 6.73, "direct_absorption_at_589_nm_per_μm": 0, "efficiency_of_an_ideal_solar_cell_0.5_μm_thick_by_direct_absorption_percent": 0.0}, "ground_state": {"method": "r²SCAN", "program": "dft", "energy_above_hull_meV_per_atom": 4, "magnetic_order": "none"}, "notes_on_the_results": {"notes": ["Every transition is moved up by 1.01 eV, which makes the least direct gap 5.13 eV, as in HSE06. The band gap in HSE06 is 4.64 eV, and without phonons nothing is absorbed between the two.", "The transition across r²SCAN's least direct gap, at Γ, is weak: its Kane energy 2|p|²/m is 0.03 eV, as a mean over polarisations. The first transition at that point whose mean Kane energy is 1 eV or more lies 2.38 eV higher.", "Direct absorption that is under 1 per μm, but can still matter in a thick piece, begins at the least direct gap of 5.13 eV.", "Some polarisation reaches 1 per μm at 6.03 eV, and at 6.27 eV all of them do, a spread of 0.24 eV. The first polarisation lies at 27° from c and the last at 14° from a, 86° apart.", "Up to 12 eV, the mean ε₂, smoothed, has a peak of 4.9 at 11.1 eV.", "The onsets share the error of HSE06's gap. In our tests on crystals other than halides to which it gave 4 to 6 eV, HSE06 missed 14 measured band gaps by 0.4 eV on average, nearly always too narrow, and 28 edges of absorption by as much, either way."]}, "run_times": {"this_property": ["HSE06 single point with band energies (32 atoms, 18 k-points, bands at 6 k-points): 47 s on 16 vCPUs (AMD EPYC).", "r²SCAN single point with independent-particle optics, 2 runs (32 atoms, 48 k-points): 26 s (1 k-point for the optics, 72 empty bands) and 8.8 min (107 empty bands) on 16 vCPUs (AMD EPYC).", "Together these used 2.7 vCPU-hours."]}}